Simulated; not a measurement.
{"formula": "SnS2", "space_group": "R-3m", "property": "point defect", "of": {"defect": "Al on Sn's site", "site": ["Sn", "6c", 0, 0, 0.4445]}, "method": {"name": "DD-RSH-CAM supercell at one k-point, with the atoms held where r²SCAN+rVV10 left them after a search in PBEsol, and corrected for its size", "program": "VASP 6.6.1, with our DFT code for the band gap and the permittivities, and pydefect 0.10.1 for the correction", "known_error": "Four deep acceptors' levels were 0.4 to 1.2 eV deeper than measured."}, "notes": ["Charges from +1 to −1 were calculated, in a supercell of 63 atoms whose images lie 9.7 Å apart. There, at one mean-value k-point, away from Γ, VASP relaxed eleven defect structures with PBEsol, and then, with r²SCAN+rVV10, the best at each charge that the defect held. A relaxation stops, often at its first step in the second functional, once it is predicted to gain under 4 meV more in the first or 8 meV in the second, and that gain is counted. One that runs out of steps may have up to 50 meV left. The size correction (after Kumagai and Oba) uses a static permittivity of 5.6 to 16.9 by axis. Of two sites it is on the one that is lowest at a charge of −1, by 0.03 eV in PBEsol. Its other charges were started only there, and on another site its levels may differ.", "VASP then ran DD-RSH-CAM on four of the defect's structures and on the perfect cell, with the atoms held. Those are the states that were stable in r²SCAN or might become so, and the hybrid hasn't tested any other charge. The valence-band top is the perfect cell's highest level, moved by r²SCAN's step from its k-point to the true top, and the gap of 2.7 eV is DD-RSH-CAM's by our DFT code. These values leave out spin–orbit coupling, which hardly changes the ground state's gap. DD-RSH-CAM's share of exact exchange falls from 100% at short range to 15% at long range, which is the inverse of the crystal's electronic permittivity, and is half way between at 0.4 Å.", "This Al has no valence electron left to give once the defect's charge is −1, so at +1 the further holes are on the host's atoms. Only the nearest neighbours are listed, so longer bonds may be left out.", "The remaining notes are on the crystal's structure and ground state.", "The gap in r²SCAN+rVV10 is typically 20 to 30% too narrow, by our tests."], "caution": "Some of these results are doubtful; see the notes after them.", "structure": {"cell": {"a": 3.661, "c": 53.699}, "sites": [["Sn", "3a", 0, 0, 0], ["Sn", "6c", 0, 0, 0.4445], ["S", "6c", 0, 0, 0.1385], ["S", "6c", 0, 0, 0.2494], ["S", "6c", 0, 0, 0.3606]], "relaxed_in": "r²SCAN+rVV10", "starting_structure": "a calculated one from the Materials Cloud three-dimensional crystals database, as copied in the data set Massive Atomic Diversity"}, "values": {"host_band_gap_eV": 2.65, "stable_charges": [1, 0, -1], "transition_levels": [{"charges": "+1/0", "above_valence_band_eV": 0.85, "below_conduction_band_eV": 1.8}, {"charges": "0/-1", "above_valence_band_eV": 0.88, "below_conduction_band_eV": 1.77}]}, "ground_state": {"method": "r²SCAN+rVV10", "program": "our DFT code", "energy_above_hull_meV_per_atom": 0, "magnetic_order": "none"}, "notes_on_the_results": {"notes": ["As the Fermi level rises through the gap, the defect's charge goes from +1 to 0, then −1. (+1/0) lies 0.85 eV above the valence-band top and 1.80 eV below the conduction-band bottom. (0/−1) lies 0.88 eV above the valence-band top and 1.77 eV below the conduction-band bottom.", "Counting from the valence-band top, the study from r²SCAN+rVV10's energies, in HSE06's gap of 2.3 eV, has (+1/0) unsettled at 0.35 eV; (0/−1) at 0.69 eV. That puts (0/−1) 1.58 eV below HSE06's conduction-band bottom. That study's energy at a charge of 0 isn't plain r²SCAN's, whose self-interaction tends to spread a carrier. The trapped hole's energy is taken from its orbital, as calculated in the same structure without that carrier.", "At a charge of −1, it has 6 S at 2.46 Å, where Sn had 6 S at 2.57 Å. At a charge of 0, with one unpaired electron and 84% of the atoms' spin on two S, it has 6 S at 2.39 to 2.49 Å, where Sn had 6 S at 2.57 Å. At a charge of +1, it has 6 S at 2.29 to 2.55 Å, where Sn had 6 S at 2.57 Å, and lies 0.4 Å off the site, and 2 S atoms have moved 0.7 to 0.8 Å towards the defect's site, and two S have formed a bond of 2.19 Å.", "With self-interaction taken out, the study in r²SCAN traps a hole 0.69 eV from the valence-band top, at a charge of 0. Methods can differ by half an eV or more on such a carrier, even on one structure.", "The charge 0 is stable by only 0.02 eV, which is within this method's error, so it may not be stable at all."]}, "run_times": {"this_property": ["Our DFT code, r²SCAN DFPT permittivity and Born charges with their ground state (9 atoms, 100 k-points, further k-points of its own for the field's response): 49 s on 4 vCPUs (Intel Xeon 6975P-C).", "Our DFT code, RPA@r²SCAN dielectric matrix at one q-point with its ground state (9 atoms, 16 k-points, 867 empty bands, 150 eV screening cutoff): 17 s on 16 vCPUs (AMD EPYC).", "Our DFT code, DD-RSH-CAM single point (9 atoms, 49 k-points): 29 s on 16 vCPUs (AMD EPYC).", "Our DFT code, DD-RSH-CAM's screened stand-in single point with band energies (9 atoms, 49 k-points, bands at 2 k-points): 42 s on 16 vCPUs (AMD EPYC).", "Our DFT code, r²SCAN single point, 2 runs (9 atoms): 4 s (49 k-points) and 8 s (200 k-points) on 4 vCPUs (AMD EPYC).", "Our DFT code, r²SCAN single point with band energies, 3 runs (9 atoms): from 6 s (49 k-points, bands at 28 k-points) to 8 s (49 k-points, bands at 39 k-points) on 4 vCPUs (AMD EPYC), summing to 21 s.", "Our DFT code, HSE06 single point with band energies (9 atoms, 49 k-points, bands at 2 k-points): 26 s on 16 vCPUs (AMD EPYC).", "Our DFT code, r²SCAN DFPT Γ-point phonons, permittivity and Born charges with their ground state (9 atoms, 100 k-points, further k-points of its own for the field's response): 23 s on 16 vCPUs (AMD EPYC).", "pydefect, finite-size charge corrections, 18 runs: 2 to 5 s each on 4 vCPUs, summing to 58 s.", "Its runs, timed or not, include those on the perfect crystal, and the semilocal search for the defect's structures."]}}